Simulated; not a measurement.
{"formula": "Y2O2Te", "space_group": "I4/mmm", "property": "point defect", "of": {"defect": "interstitial H"}, "method": {"name": "DD-RSH-CAM supercell at one k-point, with the atoms held where r²SCAN left them after a search in PBEsol, and corrected for its size", "program": "VASP 6.6.1, with our DFT code for the band gap and the permittivities, and pydefect 0.10.1 for the correction", "known_error": "Hydrogen's levels were 0.13 eV from measured ones on average in eight semiconductors."}, "notes": ["Charges from +1 to −1 were calculated, in a supercell of 60 atoms whose images lie 11.1 Å apart. There, at one mean-value k-point, away from Γ, VASP relaxed eleven defect structures with PBEsol, and then, with r²SCAN, the best at each charge that the defect held. A relaxation stops, often at its first step in the second functional, once it is predicted to gain under 4 meV more in the first or 8 meV in the second, and that gain is counted. One that runs out of steps may have up to 50 meV left. The size correction (after Kumagai and Oba) uses a static permittivity of 14 to 28 by axis.", "Only its likeliest places were calculated, so a lower one may have been missed. Only the nearest neighbours are listed, so longer bonds may be left out.", "In our tests on nine oxides of Zn, Cd or main-group metals, DD-RSH-CAM's gap was always wider than the measured one, by 0.7 eV on average. So this gap may be too wide, and levels may lie nearer one edge or both than is given.", "The remaining notes are on the crystal's structure and ground state.", "The gap in r²SCAN is typically 20 to 30% too narrow, by our tests."], "structure": {"cell": {"a": 3.924, "c": 12.464}, "sites": [["Y", "4e", 0, 0, 0.3367], ["O", "4d", 0, 0.5, 0.25], ["Te", "2a", 0, 0, 0]], "relaxed_in": "r²SCAN", "starting_structure": "a calculated one from the Materials Project"}, "values": {"host_band_gap_eV": 1.93, "stable_charges": [1, -1], "transition_levels": [{"charges": "+1/-1", "above_valence_band_eV": 0.72, "below_conduction_band_eV": 1.21}]}, "ground_state": {"method": "r²SCAN", "program": "our DFT code", "energy_above_hull_meV_per_atom": 0, "magnetic_order": "none"}, "notes_on_the_results": {"notes": ["VASP then ran DD-RSH-CAM on two of the defect's structures and on the perfect cell, with the atoms held. Those are the states that were stable in r²SCAN or might become so, and the hybrid hasn't tested any other charge. The valence-band top is the perfect cell's highest level, moved by r²SCAN's step from its k-point to the true top, and the gap of 1.9 eV is DD-RSH-CAM's by our DFT code. These values leave out spin–orbit coupling, which narrows the ground state's gap by 0.02 eV. DD-RSH-CAM's share of exact exchange falls from 100% at short range to 16% at long range, which is the inverse of the crystal's electronic permittivity, and is half way between at 0.4 Å.", "As the Fermi level rises through the gap, the defect's charge goes from +1 to −1. (+1/−1) lies 0.72 eV above the valence-band top and 1.21 eV below the conduction-band bottom. It takes more than one electron at once (negative U), and there the charge 0 lies 0.71 eV higher by a hydrogen-like estimate.", "Counting from the valence-band top, the study from r²SCAN's energies, in HSE06's gap of 1.7 eV, has (+1/−1) at 0.50 eV. That puts (+1/−1) 1.16 eV below HSE06's conduction-band bottom.", "At a charge of +1, it has 1 Te at 1.78 Å. At a charge of −1, it has 2 Y at 2.00 Å."]}, "run_times": {"this_property": ["Our DFT code, r²SCAN DFPT permittivity and Born charges with their ground state (5 atoms, 147 k-points, further k-points of its own for the field's response): 15 s on 4 vCPUs (AMD EPYC 9R45).", "Our DFT code, RPA@r²SCAN dielectric matrix at one q-point with its ground state (5 atoms, 9 k-points, 861 empty bands, 150 eV screening cutoff): 13 s on 4 vCPUs (AMD EPYC).", "Our DFT code, DD-RSH-CAM single point (5 atoms, 147 k-points): 4.5 min on 16 vCPUs (AMD EPYC).", "Our DFT code, DD-RSH-CAM's screened stand-in single point with band energies (5 atoms, 147 k-points, bands at 4 k-points): 9.0 min on 16 vCPUs (AMD EPYC).", "Our DFT code, r²SCAN single point (5 atoms, 100 k-points): 4 s on 4 vCPUs (AMD EPYC).", "Our DFT code, HSE06 single point with band energies (5 atoms, 147 k-points, bands at 4 k-points): 6.1 min on 16 vCPUs (AMD EPYC).", "Our DFT code, r²SCAN single point with band energies (5 atoms, 243 k-points, bands at 4 k-points): 5 s on 4 vCPUs (AMD EPYC).", "Our DFT code, r²SCAN DFPT Γ-point phonons, permittivity and Born charges with their ground state (5 atoms, 147 k-points, further k-points of its own for the field's response): 34 s on 4 vCPUs (AMD EPYC).", "pydefect, finite-size charge corrections, 13 runs: 2 to 7 s each on 4 vCPUs, summing to 46 s.", "Its runs, timed or not, include those on the perfect crystal, and the semilocal search for the defect's structures."]}}